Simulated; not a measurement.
{"formula": "CaAgZnGa2", "space_group": "I-4m2", "property": "electric field gradients and quadrupole couplings", "method": {"name": "r²SCAN", "program": "dft", "known_error": "In our tests on 74 crystals, 83 quadrupole couplings of various elements lay typically 10% from the measured ones, and within 25% four times in five, though small ones can be far off."}, "notes": ["The gradients are for atoms at rest. Vzz is the tensor's principal value of largest size. A coupling is the size of eQVzz/h, for the isotope's tabulated quadrupole moment Q (Stone, IAEA, INDC(NDS)-0833, 2021)."], "caution": "Some of these results are doubtful; see the notes after them.", "values": {"sites": {"Ca": {"Vzz_1e21_V_per_m2": 0.79, "asymmetry": 0.0, "isotope": "43Ca", "quadrupole_coupling_size_MHz": 0.778, "highest_NQR_line_MHz": 0.167}, "Ag": {"Vzz_1e21_V_per_m2": -0.46, "asymmetry": 0.0}, "Zn": {"Vzz_1e21_V_per_m2": -0.57, "asymmetry": 0.0, "isotope": "67Zn", "quadrupole_coupling_size_MHz": 1.67, "highest_NQR_line_MHz": 0.501}, "Ga": {"Vzz_1e21_V_per_m2": -0.29, "asymmetry": 0.36, "Vzz_axis": "at right angles to c", "isotope": "69Ga", "quadrupole_coupling_size_MHz": 1.18, "highest_NQR_line_MHz": 0.603}}}, "structure": {"cell": {"a": 4.286, "c": 10.719}, "sites": [["Ca", "2a", 0, 0, 0], ["Ag", "2c", 0, 0.5, 0.25], ["Zn", "2d", 0, 0.5, 0.75], ["Ga", "4e", 0, 0, 0.3845]], "relaxed_in": "r²SCAN", "starting_structure": "a calculated one from the Alexandria database"}, "ground_state": {"method": "r²SCAN", "program": "dft", "energy_above_hull_meV_per_atom": 36, "magnetic_order": "none"}, "notes_on_the_results": {"notes": ["At Ga, a coarser mesh of k-points changes the gradient by 16%.", "By Löwdin's projections, Ga's p orbital along the axis of Vzz holds 1.01 electrons, and the two across it 0.90 each on average. These counts move charge from anions to cations, so they compare only between sites with like neighbours, and to about 0.03 electron. In our tests an imbalance of under 0.2 electron followed the gradient poorly.", "At Ca, Ag and Zn, a coarser mesh of k-points may change the gradient by up to a quarter, or by 0.04 × 10²¹ V/m² where it is small."]}, "run_times": {"this_property": ["r²SCAN single point with electric field gradients, 2 runs (5 atoms): 24 s (1,944 k-points) and 42 s (4,000 k-points) on 4 vCPUs (AMD EPYC).", "r²SCAN single point (5 atoms, 864 k-points): 20 s on 4 vCPUs (AMD EPYC).", "Together these used 5.7 vCPU-minutes."]}}